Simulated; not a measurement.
{"film": "amorphous In–Ti oxide (In:Ti = 5:1)", "atoms_in_a_cell": {"In": 50, "Ti": 10, "O": 95}, "method": "Plane-wave PAW calculations in our DFT code, on periodic amorphous cells of 52 to 72 metal atoms, which a learned potential quenched and r²SCAN relaxed. The other methods are single points there, and the nuclei are at rest. DD-PBE0 has 1/ε∞ of exact exchange, and HISS is a double range-separated hybrid. DD-RSH-CAM has Thomas and Fermi's range here, counting any filled outer d shells, which isn't fitted to ε(q) as the published method's is. In the gaps that share is 0.24 and that range 1.26 Å⁻¹, while for ε∞ DD-PBE0's share is 1.11 over r²SCAN's ε∞ of the cell. The structures are from the one k-point (¼, ¼, ¼), and the levels and masses from a 2×2×2 mesh that includes Γ. Permittivities are by perturbation theory, with the field on a shifted 2×2×2 mesh in r²SCAN, and at that one k-point in DD-PBE0, which lowered a hybrid's ε∞ by 1% in a cell of InGaZnO₄. The middle of the smooth cutoff is at 540 eV, or 510 in the hybrids and 570 in TASK, and the ageing's trials were at 330.", "film's_making": "The film is modelled by 6 cubic and periodic cells of 155 atoms, with no surface and no hydrogen of their own. They're fully oxidised (In at +3, Ti at +4), so no cation dopes them, and they have no carriers. A learned potential cooled each from a melt, at 30 K/ps from 1,900 to 700 K, at no pressure. Its cations began mixed at random, and cells so small can't show whether they would separate. 1 more of this film's cells was dropped for beginning to crystallise. r²SCAN relaxed the cells to zero pressure, though a cube keeps a shear stress, mostly of 1 to 2 GPa, and aged them: it put a vacancy (neutral, and +2) or a proton at each O, or a hydride beside each metal atom, relaxed, undid that and relaxed again, and kept forms that were over 0.04 eV lower with no O–O or metal–metal bond. A wider search can still find lower ones. A sputtered or ALD film isn't made so, and its structure may differ.", "definitions": "The gap is from the highest filled level to the lowest empty one. The former is a localised tail state, so it isn't a Tauc gap. An edge's zero is the electrostatic potential within 0.5 Å of the O nuclei, less the free atom's, as a mean. It depends on the PAW datasets, so only changes between films in one method mean anything. Those aren't band offsets, since the zero moves with O's neighbours, as a core level does. The mass is the mean of three at the conduction band's minimum, with no carriers. The ions' part is harmonic and at fixed strain, and one soft mode can raise it greatly, so a film's is its cells' median. A metal atom is bonded to each O within 2.65 Å for In and 2.55 Å for Ti. The number of atoms that a state is spread over is the inverse of the sum of their shares' squares. Bragg strength is the mean of the three largest |⟨exp(ik·r)⟩|², and crystal-like atoms are counted by Steinhardt's q₆, each for the more ordered of the cations and the anions. A cell that passed 0.35 or 25% was dropped.", "known_errors": "The following tests are of the same methods in amorphous In–Ga–Zn oxides, and not in this film. In one cell of InGaZnO₄, Γ alone gave gaps within 0.05 eV (1.1%) of this mesh's in r²SCAN, TASK, HSE06, PBE0, DD-RSH-CAM and G₀W₀, and finer meshes raised r²SCAN's ε∞ by 0.4%. G₀W₀'s gap there, at Γ, was 21% wider from HSE06 than from r²SCAN. Before any ageing, eight cells of InGaZnO₄ that were three times as large had mean gaps at Γ 11 ± 4% narrower in r²SCAN and 7 ± 2% in HSE06 than eight of 168 atoms (with standard errors). So the gap isn't converged in size, probably since a larger cell holds a deeper tail state. In r²SCAN those cells were 1.3 ± 0.8% denser, and their mean bonds 0.1 to 0.2% longer. For ten cells drawn at random across the films, r²SCAN in VASP (at 600 eV, with its own PAW datasets) gave gaps at Γ 1.2 to 2.7% narrower than our DFT code's, and pressures of 0.8 to 1.1 GPa, which our DFT code's stiffnesses turn into 0.8 to 1.2% more volume. With harder datasets, at 750 eV and Γ alone, one of them had −0.6 GPa.", "lab_check": "Measured amorphous oxides with Sn, Si or Mg were compared with the nearest of our films, or with a mean of two. Films with W, Al, Hf or any other added cation weren't checked, nor were any masses, edges or permittivities. Four densities, of In–Si and In–Sn oxides, were 7.2% off in r²SCAN (root mean square), and their changes by 60% of the measured ones, which misses our bars of 5 and 50%. In–Si's three were 5 to 9% too high and In–Sn's 4% too low, but they were measured in different ways. With no bar set, ours were 16 and 21% denser than an ALD Sn–Zn oxide and SnO₂ from solution. The peaks of nine In–O, Sn–O and Zn–O bond lengths were 0.8% off (root mean square), within our bar of 2%. Against six measured gaps of oxides with Sn or Mg, HSE06's were 17 to 45% too narrow (31% on average), which misses our bar of 15%, r²SCAN's 63% and TASK's 36%, while DD-RSH-CAM's were on average 18% too wide. HISS's and DD-PBE0's were 12 and 15% off, either way (root mean squares). No method gave the changes from film to film better than guessing none, though the papers' ways of reading a gap differ by about as much as their films do. A measured gap is an extrapolated onset, which leaves out the tail states that set these.", "cell": 5, "structure_in_r²SCAN": {"cube's_side_Å": 12.6087, "positions_Å": ["In 10.064 9.512 7.738", "In 0.413 7.881 12.461", "In 6.157 0.244 11.431", "In 9.875 3.351 2.977", "In 5.482 0.087 5.247", "In 6.652 2.474 2.402", "In 2.147 7.459 3.263", "In 1.389 4.690 7.755", "In 4.147 7.096 6.058", "In 2.698 0.659 0.363", "In 6.961 6.116 11.150", "In 6.202 9.089 12.584", "In 8.776 8.042 4.560", "In 3.820 2.112 9.748", "In 11.204 6.858 9.188", "In 8.033 6.803 7.917", "In 5.900 12.008 8.185", "In 3.516 6.572 12.392", "In 2.480 0.909 6.409", "In 3.051 9.950 0.842", "In 4.701 3.660 0.062", "In 7.986 6.144 1.546", "In 3.569 2.119 3.377", "In 0.213 1.202 3.467", "In 11.937 2.090 0.306", "In 4.253 3.748 6.418", "In 12.319 11.326 0.770", "In 0.542 7.788 6.517", "In 9.537 11.801 4.553", "In 2.359 11.175 3.858", "In 0.709 1.081 9.400", "In 1.105 4.334 4.626", "In 7.120 4.940 4.982", "In 9.232 0.184 8.056", "In 4.425 5.305 9.219", "In 7.103 3.153 8.641", "In 10.187 12.432 10.938", "In 5.270 8.675 9.145", "In 10.568 5.664 6.158", "In 10.733 5.147 12.496", "In 10.749 3.256 9.798", "In 12.288 11.413 6.366", "In 1.075 4.448 11.085", "In 1.634 4.669 1.670", "In 6.612 9.530 6.447", "In 3.137 11.486 10.256", "In 5.219 11.932 2.087", "In 8.082 9.728 10.326", "In 8.228 2.988 12.060", "In 8.655 0.199 1.055", "Ti 11.905 9.652 3.567", "Ti 11.365 6.524 2.708", "Ti 4.789 5.511 3.120", "Ti 1.918 7.819 9.564", "Ti 5.090 9.222 3.605", "Ti 8.696 2.499 5.587", "Ti 9.226 9.686 1.752", "Ti 11.754 2.198 6.662", "Ti 3.124 10.232 7.076", "Ti 0.171 10.232 9.875", "O 5.960 7.626 7.377", "O 12.284 8.370 10.332", "O 8.652 11.364 2.523", "O 0.039 2.507 10.766", "O 8.625 3.258 9.971", "O 11.400 2.184 2.352", "O 1.969 8.908 7.757", "O 0.114 5.530 6.100", "O 6.886 11.618 6.255", "O 8.627 5.337 12.162", "O 8.389 6.261 5.844", "O 1.302 11.680 9.275", "O 4.826 0.146 9.766", "O 5.551 0.952 3.368", "O 5.122 5.307 5.343", "O 7.338 0.968 8.415", "O 3.811 11.528 12.200", "O 10.029 9.778 4.033", "O 12.546 5.263 3.052", "O 8.815 7.978 2.409", "O 11.923 11.179 11.169", "O 6.676 8.118 10.537", "O 11.602 5.203 10.499", "O 9.251 8.170 9.255", "O 11.954 10.313 8.224", "O 1.679 6.680 11.157", "O 0.700 0.619 1.036", "O 4.494 7.438 3.786", "O 6.472 10.759 11.289", "O 1.647 2.948 2.975", "O 8.295 0.751 11.586", "O 12.463 2.617 5.093", "O 9.900 5.214 2.030", "O 11.180 7.710 7.180", "O 12.586 8.029 3.031", "O 5.592 9.825 1.898", "O 2.132 0.661 4.293", "O 4.133 8.551 12.379", "O 6.703 5.867 3.150", "O 2.704 4.363 12.484", "O 1.054 9.772 0.374", "O 5.033 3.657 3.275", "O 11.011 9.883 1.597", "O 8.532 9.696 0.084", "O 4.946 5.383 11.242", "O 4.037 10.305 8.726", "O 10.802 1.052 9.375", "O 7.341 3.350 6.534", "O 6.769 10.111 8.533", "O 10.523 6.791 4.312", "O 9.918 1.828 6.891", "O 1.925 9.480 10.368", "O 3.452 5.580 7.383", "O 11.536 12.530 4.655", "O 2.727 5.364 3.473", "O 2.427 1.615 8.307", "O 6.728 8.974 4.393", "O 0.409 11.000 2.955", "O 11.422 6.936 0.755", "O 0.166 0.737 7.164", "O 4.147 12.085 6.865", "O 2.415 1.000 10.948", "O 8.544 8.745 6.551", "O 9.834 5.524 8.149", "O 4.512 5.568 1.388", "O 3.700 7.348 9.525", "O 5.428 2.347 11.140", "O 12.159 3.377 8.014", "O 2.992 9.356 2.934", "O 2.497 4.150 9.560", "O 8.435 0.925 4.761", "O 7.910 3.346 3.896", "O 0.037 4.174 0.365", "O 9.347 11.152 9.481", "O 4.666 11.054 4.090", "O 1.871 6.884 1.222", "O 10.005 11.401 6.651", "O 6.663 7.127 0.374", "O 3.126 11.905 1.991", "O 5.012 3.330 8.379", "O 8.632 2.184 1.612", "O 2.170 7.431 5.333", "O 3.953 2.025 1.258", "O 2.186 3.440 6.200", "O 4.280 1.864 5.522", "O 6.501 0.364 0.906", "O 10.318 3.087 12.023", "O 10.684 0.125 0.346", "O 10.061 3.755 5.156", "O 12.451 9.542 5.316", "O 1.867 11.226 6.023", "O 4.313 9.285 6.053", "O 6.770 5.447 9.095", "O 6.689 3.733 0.697", "O 0.804 6.618 8.532"], "greatest_shear_stress_from_being_held_cubic_GPa": 1.4}, "network_in_r²SCAN": {"percent_of_atoms_by_their_number_of_bonds": {"In": {"5": 34, "6": 64, "7": 2}, "Ti": {"4": 10, "5": 70, "6": 20}, "O": {"2": 1, "3": 45, "4": 54}}, "bonds'_quartiles_Å": {"In–O": [2.116, 2.167, 2.24], "Ti–O": [1.842, 1.89, 1.977]}, "percent_of_linked_polyhedra_that_share": {"a corner": 69, "an edge": 30, "a face": 1}, "radius_of_a_cell's_widest_void_to_the_nuclei_Å": 2.5, "Bragg_strength": 0.23, "percent_of_crystal-like_atoms": 0, "mean_Bader_charges_e": {"In": 1.95, "Ti": 2.29, "O": -1.27}}, "edge_states_in_HSE06": {"highest_filled": {"atoms_that_it_is_spread_over": 18, "percent_on": {"In": 4, "Ti": 1, "O": 94}}, "lowest_empty": {"atoms_that_it_is_spread_over": 130, "percent_on": {"In": 43, "Ti": 2, "O": 55}}}, "warnings_on_these_values": ["DD-PBE0's ε∞: coarse_field_mesh"], "values": {"gap, in eV": {"r²SCAN": 1.74, "TASK": 2.67, "HSE06": 2.69, "HISS": 3.6, "DD-PBE0": 3.3, "DD-RSH-CAM": 4.0}, "valence edge against a reference at the O atoms, in eV": {"r²SCAN": -10.51, "TASK": -11.07, "HSE06": -11.22, "HISS": -12.25, "DD-PBE0": -11.56, "DD-RSH-CAM": -12.29}, "conduction edge against a reference at the O atoms, in eV": {"r²SCAN": -8.77, "TASK": -8.4, "HSE06": -8.52, "HISS": -8.65, "DD-PBE0": -8.25, "DD-RSH-CAM": -8.29}, "electron's effective mass, in m₀": {"r²SCAN": 0.294, "TASK": 0.352, "HSE06": 0.304}, "optical permittivity ε∞": {"r²SCAN": 4.57, "DD-PBE0": 4.17}, "ions' part of the static permittivity": {"r²SCAN": 12.1}, "density, in g/cm³": {"r²SCAN": 6.41}, "mean In–O bond, in Å": {"r²SCAN": 2.187}, "mean Ti–O bond, in Å": {"r²SCAN": 1.942}, "mean number of bonds of In": {"r²SCAN": 5.68}, "mean number of bonds of Ti": {"r²SCAN": 5.1}, "mean number of bonds of O": {"r²SCAN": 3.53}}, "ageing_in_r²SCAN": {"trials": 966, "distinct_lower_forms_found,_summed_over_their_rounds": 8, "lower_forms_taken": 3, "each_cell's_fall_in_energy_eV": [0.63], "like_trials_afterwards_at_random_sites": 24, "falls_of_over_0.04_eV_in_those": []}, "note_on_the_runs": "A run of the ageing, or of its test, holds up to about 50 relaxations, of which only the longest gives the steps and atoms below. A figure in a warning there is one run's.", "run_times": ["anneals by molecular dynamics, and relaxations with a learned potential, and not DFT, 3 runs (155 atoms): 73 to 585 s each on one shared H100.", "r²SCAN relaxation of the atoms and the volume, in our DFT code, 3 runs (155 atoms): 36 to 59 s each on 16 vCPUs (AMD EPYC).", "rough r²SCAN relaxations that age the cell, in our DFT code, 323 runs (154 to 156 atoms): 118 to 1,634 s each on 8 vCPUs (AMD EPYC, Intel Xeon).", "r²SCAN relaxations of the ageing's lower forms, in our DFT code, 2 runs (155 atoms): 40 to 365 s each on 16 vCPUs (AMD EPYC, Intel Xeon).", "permittivities by perturbation theory, in r²SCAN and then DD-PBE0, in our DFT code (155 atoms): 70 s on one H100.", "single points in r²SCAN, TASK, HSE06, HISS, DD-PBE0, DD-RSH-CAM, with the search for lower states, in our DFT code (155 atoms): 181 s on one H100.", "effective masses by perturbation theory, in r²SCAN, TASK and HSE06, in our DFT code (155 atoms): 312 s on 32 vCPUs (AMD EPYC).", "r²SCAN relaxations that test the cell's ageing, in our DFT code (156 atoms): 1,321 s on 16 vCPUs (AMD EPYC)."]}